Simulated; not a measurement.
{"formula": "MgPt5P", "space_group": "P4/mmm", "property": "phonon spectrum", "method": {"name": "harmonic phonons by finite displacements in r²SCAN", "program": "The DFT code for the forces and phonopy 4.13 for the interpolation, with our own scripts for the force constants and sums", "known_error": "In our tests on crystals that r²SCAN makes metals without moments, the entropy at 298 K was typically 2% from the measured one and at worst 13% too low (13 crystals), the highest optical frequency at Γ, without any longitudinal shift, typically 4% and at worst 14% (14), and the zone's boundary wasn't tested."}, "notes": ["The force constants are from frozen waves at 7 distinct wavevectors, on a superlattice that is at least 11 Å across.", "The electrons are smeared by 0.15 eV, which weakens any anomaly that comes from the Fermi surface.", "The sums over the modes are given whether or not the crystal survives to each temperature, and leave out anharmonicity, thermal expansion and the electrons' part.", "The k-points can move a metal's low modes far: in our tests a denser mesh raised one by half in one metal, and made a large imaginary one real in another.", "An instability that the Fermi surface causes between the calculated wavevectors could be missed, as could a weak one to a uniform strain.", "The Debye temperature is that of a Debye spectrum with the same mean frequency, and can lie far from the usual one, which rests on the sound waves.", "The dispersion's lines are in the reciprocal axes of the conventional cell, and run from Γ up to the wave that doubles the primitive cell. A point with * is interpolated, which is least sure for the lowest branches, and can make a real mode imaginary.", "The values leave out spin–orbit coupling."], "structure": {"cell": {"a": 3.909, "c": 6.96}, "sites": [["Mg", "1a", 0, 0, 0], ["Pt", "1c", 0.5, 0.5, 0], ["Pt", "4i", 0, 0.5, 0.2921], ["P", "1d", 0.5, 0.5, 0.5]], "relaxed_in": "r²SCAN", "starting_structure": "a calculated one from the Materials Project"}, "values": {"has_imaginary_modes": false, "highest_frequency_cm-1": 333, "optical_frequencies_at_gamma_cm-1": [68, 68, 95, 100, 100, 129, 138, 153, 153, 153, 174, 174, 261, 266, 266, 278, 278, 333], "frequencies_at_zone_boundary_cm-1": {"Z": [36, 36, 51, 51, 89, 99, 104, 105, 105, 124, 158, 158, 161, 176, 176, 266, 266, 268, 275, 275, 329], "A": [60, 62, 78, 78, 78, 86, 104, 104, 119, 119, 138, 146, 150, 156, 206, 260, 273, 273, 304, 326, 326], "X": [63, 82, 85, 89, 110, 116, 116, 117, 118, 120, 129, 137, 142, 149, 159, 261, 269, 270, 284, 309, 331], "M": [64, 66, 75, 75, 76, 81, 93, 93, 119, 119, 132, 145, 156, 158, 200, 260, 273, 273, 305, 332, 332], "R": [82, 82, 96, 97, 105, 112, 114, 119, 121, 122, 126, 129, 147, 150, 168, 260, 267, 270, 279, 311, 332]}, "dispersion_cm-1": {"(ζ, 0, 0)": {"ζ = 0": [0, 0, 0, 68, 68, 95, 100, 100, 129, 138, 153, 153, 153, 174, 174, 261, 266, 266, 278, 278, 333], "ζ = 1/8*": [22, 28, 45, 72, 73, 94, 98, 102, 128, 135, 151, 151, 158, 171, 172, 261, 267, 269, 277, 285, 329], "ζ = 1/4*": [42, 54, 80, 83, 86, 93, 93, 106, 126, 134, 145, 145, 161, 162, 166, 260, 268, 274, 275, 303, 321], "ζ = 3/8*": [57, 77, 85, 88, 100, 104, 106, 109, 122, 134, 136, 138, 148, 156, 161, 261, 269, 271, 281, 313, 323], "ζ = 1/2": [63, 82, 85, 89, 110, 116, 116, 117, 118, 120, 129, 137, 142, 149, 159, 261, 269, 270, 284, 309, 331]}, "(ζ, ζ, 0)": {"ζ = 0": [0, 0, 0, 68, 68, 95, 100, 100, 129, 138, 153, 153, 153, 174, 174, 261, 266, 266, 278, 278, 333], "ζ = 1/8*": [27, 32, 67, 68, 84, 94, 96, 102, 128, 133, 149, 150, 162, 163, 175, 260, 267, 271, 280, 289, 326], "ζ = 1/4*": [49, 62, 67, 87, 93, 96, 113, 122, 124, 130, 130, 131, 144, 172, 177, 260, 270, 276, 295, 311, 312], "ζ = 3/8*": [64, 68, 76, 84, 84, 89, 95, 99, 120, 123, 131, 142, 151, 162, 192, 260, 272, 275, 305, 320, 327], "ζ = 1/2": [64, 66, 75, 75, 76, 81, 93, 93, 119, 119, 132, 145, 156, 158, 200, 260, 273, 273, 305, 332, 332]}, "(0, 0, ζ)": {"ζ = 0": [0, 0, 0, 68, 68, 95, 100, 100, 129, 138, 153, 153, 153, 174, 174, 261, 266, 266, 278, 278, 333], "ζ = 1/8*": [11, 11, 27, 66, 66, 95, 101, 101, 128, 134, 154, 154, 155, 174, 174, 262, 266, 266, 278, 278, 332], "ζ = 1/4*": [22, 22, 52, 61, 61, 97, 103, 103, 126, 127, 156, 156, 158, 175, 175, 264, 266, 266, 277, 277, 331], "ζ = 3/8*": [31, 31, 55, 55, 75, 98, 104, 104, 114, 125, 157, 157, 160, 176, 176, 266, 266, 267, 276, 276, 330], "ζ = 1/2": [36, 36, 51, 51, 89, 99, 104, 105, 105, 124, 158, 158, 161, 176, 176, 266, 266, 268, 275, 275, 329]}}, "density_of_states": {"bin_width_cm-1": 20, "percent_of_modes": [0, 1, 3, 10, 14, 13, 12, 10, 7, 1, 0, 0, 1, 15, 3, 6, 4]}, "mean_frequency_cm-1": 163, "mean_frequency_by_element_cm-1": {"Mg": 261, "Pt": 118, "P": 292}, "debye_temperature_of_the_mean_frequency_K": 313, "widest_gap_cm-1": 54, "branch_groups": [{"branches": 15, "range_cm-1": [0, 206], "kinetic_energy_percent": {"Pt": 97}}, {"branches": 6, "range_cm-1": [260, 333], "kinetic_energy_percent": {"Mg": 47, "P": 46}}], "zero_point_energy_meV_per_atom": 30.3, "vibrational_free_energy_meV_per_atom": {"50 K": 30, "100 K": 25, "200 K": 5, "298 K": -27, "600 K": -166, "1000 K": -410}, "vibrational_entropy_J_per_K_mol_atoms": {"50 K": 4.2, "100 K": 12.7, "200 K": 26.2, "298 K": 35.2, "600 K": 52.1, "1000 K": 64.7}, "isochoric_heat_capacity_J_per_K_mol_atoms": {"50 K": 8.4, "100 K": 16.2, "200 K": 21.8, "298 K": 23.4, "600 K": 24.5, "1000 K": 24.8}, "isochoric_specific_heat_at_298_K_J_per_g_K": 0.159, "mean_on_site_force_constant_N_per_m": {"Mg": 100, "Pt": 183, "P": 160}, "rms_displacement_along_one_axis_at_298_K_Å": {"Mg": 0.082, "Pt": 0.067, "P": 0.069}, "rms_displacement_along_one_axis_at_0_K_Å": {"Mg": 0.053, "Pt": 0.029, "P": 0.045}, "rms_displacement_by_axis_at_298_K_Å": {"Mg": {"c": 0.081, "perpendicular to c": 0.082}, "Pt": {"c": 0.066, "perpendicular to c": 0.068}, "P": {"c": 0.07, "perpendicular to c": 0.069}}}, "ground_state": {"method": "r²SCAN", "program": "dft", "energy_above_hull_meV_per_atom": 0, "magnetic_order": "none"}, "notes_on_the_results": {"notes": ["The zone's boundary is listed only where a wave doubles the cell. The softest mode there has 97% of its kinetic energy on Pt, and moves the atoms mostly perpendicular to c."]}, "run_times": {"this_property": ["r²SCAN single point (7 atoms, 1,024 k-points): 16 s on 4 vCPUs (AMD EPYC).", "r²SCAN single point, 31 runs: from 18 s (7 atoms, 1,024 k-points) to 2.3 min (28 atoms, 256 k-points) on 16 vCPUs, summing to 31 min.", "phonopy, phonon spectrum and thermal properties from given force constants (7 atoms): 2 s on 4 vCPUs (AMD EPYC).", "phonopy, phonon density of states from given force constants (7 atoms): 1 s on 4 vCPUs (AMD EPYC).", "phonopy, phonon dispersion from given force constants (7 atoms): 2 s on 4 vCPUs (AMD EPYC).", "Together these used 8.3 vCPU-hours."]}}